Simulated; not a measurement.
{"formula": "Ca2OsO6", "space_group": "P4_2/mnm", "property": "effective masses", "method": {"name": "r²SCAN without spin–orbit coupling or phonons, as the bare bands' conductivity masses, averaged over each edge's carriers at 300 K", "program": "The DFT code and BoltzTraP2 26.3.1"}, "notes": ["A carrier's mass is the harmonic mean over directions.", "The distance to the next band is the least at one k-point, among the states within 0.1 eV of the edge.", "Spin–orbit coupling on its heavy atoms can change the masses markedly.", "The remaining notes are on the crystal's structure and ground state.", "The gap in r²SCAN is typically 20 to 30% too narrow, by our tests."], "caution": "Some of these results are doubtful; see the notes after them.", "values": {"electron_mass_mₑ": 1.8, "electron_masses_by_direction_mₑ": {"in the ab plane": 1.6, "along c": 2.4}, "electron_density_of_states_mass_mₑ": 1.7, "effective_density_of_conduction_states_at_300_K_per_cm3": 5.5e+19, "conduction_bottom_at": "Γ", "distance_to_the_next_conduction_band_eV": 0.15, "hole_mass_mₑ": 3.1, "hole_masses_by_direction_mₑ": {"in the ab plane": 3.1, "along c": 3.2}, "hole_density_of_states_mass_mₑ": 3.1, "effective_density_of_valence_states_at_300_K_per_cm3": 1.3e+20, "valence_top_at": "Γ", "distance_to_the_next_valence_band_eV": 0.09}, "structure": {"cell": {"a": 5, "c": 9.883}, "sites": [["Ca", "4e", 0, 0, 0.3319], ["Os", "2a", 0, 0, 0], ["O", "4f", 0.2605, 0.2605, 0], ["O", "8j", 0.3194, 0.3194, 0.3649]], "relaxed_in": "r²SCAN", "starting_structure": "a calculated one from the Open Quantum Materials Database"}, "ground_state": {"method": "r²SCAN", "program": "dft", "energy_above_hull_meV_per_atom": 0, "magnetic_order": "none"}, "notes_on_the_results": {"on_the_method": {"known_error": "We have no test on bands as narrow as its holes', whose masses depend strongly on the functional, and whose real carriers often hop as small polarons."}}, "run_times": {"this_property": ["r²SCAN single point with band energies, 2 runs (18 atoms, 75 k-points): 16 s (bands at 32 k-points) and 17 s (bands at 25 k-points) on 4 vCPUs (AMD EPYC).", "r²SCAN single point with band energies, 4 runs (18 atoms, 75 k-points): from 10 s (bands at 163 k-points) to 16 s (bands at 320 k-points) on 16 vCPUs (AMD EPYC), summing to 52 s.", "BoltzTraP2, band interpolation and Boltzmann transport (18 atoms, 8 bands, 352 irreducible k-points): 11 s on 4 vCPUs (AMD EPYC).", "Together these used 17 vCPU-minutes."]}}